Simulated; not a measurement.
{"material": "amorphous Si₉₀B₁₀ oxide", "family": "silicate glasses and oxynitrides", "design": {"base": "Si", "second": "B", "second_percent": 10, "third": null, "third_percent": 0, "fourth": null, "fourth_percent": 0, "nitrogen": 0}, "nominal_atomic_percent": {"B": 3.39, "O": 66.1, "Si": 30.51}, "method": "One cell of this glass, which learned potentials quenched from the melt and DFT then relaxed. One cell's values scatter about the glass's. Springs kept the hot anions from pairing. So fast a quench leaves more disorder than a real glass has, and the composition may really crystallise or unmix. VASP then calculated the cells in r²SCAN+rVV10 at one k-point, without spin. A cell counts as relaxed if no force is over 0.15 eV/Å. A learned potential proposes how the ions follow a strain or a field, and directions in which it slides are pinned. That can leave one cell's modulus a fifth too high. The moduli are Voigt's averages, an upper bound. Neighbours are counted within 1.32 times the cation's usual distance to its three nearest anions, and their means are over the cations. The mean bond length averages each kind of bond's median. The formation energy is from the elements' crystals and molecules, whose runs had their own cutoff and k-meshes, with no correction. The electrons' responses are plain r²SCAN's. The spectrum is of independent electrons on a finer mesh, with the empty bands raised by HSE06's shift. Tauc's line is fitted where α is 30,000 to 200,000 per cm, and no gap is given where it ends well below the cells' lowest transitions. The index is at 633 nm, from ε∞ in a finite field, with that spectrum's dispersion.", "check_against_measurements": {"summary": "Against measurements on dense films and bulk glasses of oxides and oxynitrides, this method's mean error, and its root-mean-square error in a change, were: density 1% low and 5% (45 cases); Young's modulus 18% low and 21% (29 cases); index 1% high and 3% (34 cases); dielectric constant κ 3% low and 37% (76 cases); Tauc gap 13% low and 23% (31 cases, and 1 with no value). Over amorphous materials of all sorts, they were 1% high and 2% for 50 bond lengths, and 1% high and 13% for 53 coordination numbers. No formation energy or thermal conductivity was compared.", "properties": {"density": {"bar": "met", "least_change_taken_as_resolved": "12%"}, "Young's modulus": {"bar": "missed, with an error in a change of 21% (23% among films), against a bar of 11% and 64% for predicting no change", "least_change_taken_as_resolved": "26%"}, "refractive index": {"bar": "missed, with an error in a change of 4.1% among films, against a bar of 3.5% and 19% for predicting no change", "least_change_taken_as_resolved": "7%"}, "dielectric constant κ": {"bar": "missed, with an error in a change of 37% (45% among films), against a bar of 15% and 90% for predicting no change", "least_change_taken_as_resolved": "57%"}, "Tauc gap": {"bar": "missed, with an error in a change of 23%, against a bar of 9% and 39% for predicting no change", "least_change_taken_as_resolved": "26%"}, "mean bond length": {"bar": "missed, with an error in a change of 2.7% among films, against a bar of 2% and 22% for predicting no change", "least_change_taken_as_resolved": "4%"}, "mean coordination number": {"bar": "missed, with an error in a change of 13% (15% among films), against a bar of 10% and 69% for predicting no change", "least_change_taken_as_resolved": "17%"}}}, "atoms_in_the_cell": {"B": 4, "O": 66, "Si": 30}, "density_g_per_cm3": 2.131, "youngs_modulus_gpa": 54.484, "mean_coordination": 3.882, "mean_bond_length_angstrom": 1.599, "formation_energy_ev_per_atom": -2.914, "static_dielectric_constant": 3.551, "refractive_index": 1.449, "tauc_gap_ev": 8.391, "bulk_modulus_gpa": 33.259, "shear_modulus_gpa": 22.203, "electronic_dielectric_constant": 2.079, "hse06_gap_between_levels_at_gamma_ev": 7.22, "failures": [], "structure_from_the_learned_potential": {"cubic_cell_side_angstrom": 11.487, "positions_angstrom": {"B": [[5.446, 0.103, 3.106], [10.549, 6.554, 4.934], [2.145, 9.651, 2.728], [1.494, 8.017, 1.108]], "O": [[2.121, 2.203, 10.103], [1.511, 8.48, 2.384], [7.676, 7.418, 7.103], [2.162, 6.64, 10.005], [2.919, 11.296, 7.43], [7.798, 5.822, 2.314], [10.735, 9.741, 4.009], [4.208, 8.092, 1.661], [6.556, 3.985, 0.831], [4.673, 5.534, 1.652], [11.195, 5.847, 10.092], [1.683, 4.3, 6.392], [0.668, 0.611, 8.442], [3.486, 4.491, 9.487], [8.952, 8.231, 2.721], [8.56, 1.27, 9.315], [0.91, 6.808, 0.835], [3.269, 2.873, 4.712], [5.319, 7.458, 5.96], [0.563, 10.892, 6.071], [11.129, 2.45, 1.873], [6.675, 8.302, 9.968], [4.599, 6.606, 10.808], [10.999, 1.634, 10.455], [9.16, 3.995, 1.16], [0.69, 3.134, 4.247], [10.575, 9.686, 1.321], [8.956, 1.532, 0.51], [2.062, 8.777, 0.115], [7.366, 7.208, 4.483], [3.32, 8.844, 6.829], [3.019, 10.309, 1.908], [6.58, 0.756, 3.456], [9.534, 10.857, 10.672], [10.093, 7.775, 8.449], [1.368, 11.243, 10.809], [7.958, 5.931, 11.123], [0.807, 6.367, 7.704], [8.896, 8.362, 11.301], [6.998, 9.578, 5.724], [0.347, 6.153, 5.074], [1.872, 10.163, 3.955], [4.954, 9.906, 11.388], [2.817, 6.529, 5.907], [4.151, 6.706, 8.202], [6.816, 10.91, 9.777], [5.527, 10.411, 2.405], [0.192, 0.641, 3.683], [6.483, 7.538, 0.885], [9.751, 5.578, 7.683], [4.258, 0.673, 3.459], [8.64, 10.551, 7.662], [9.796, 6.075, 3.912], [8.836, 1.996, 3.072], [2.118, 9.423, 9.066], [1.589, 1.76, 6.32], [9.959, 7.45, 5.804], [2.214, 1.988, 2.48], [8.472, 0.249, 5.152], [4.73, 9.759, 8.793], [1.616, 4.451, 11.352], [6.788, 0.448, 7.262], [11.342, 9.06, 10.399], [4.018, 3.312, 0.193], [4.746, 3.077, 2.602], [8.718, 10.855, 2.702]], "Si": [[4.98, 6.917, 0.877], [6.836, 7.95, 5.805], [3.299, 9.862, 8.059], [0.679, 2.048, 3.038], [0.452, 10.731, 4.464], [3.632, 6.115, 9.596], [7.706, 0.085, 8.601], [4.436, 9.693, 1.429], [3.627, 2.15, 3.305], [8.462, 6.837, 3.363], [1.359, 9.654, 10.453], [1.075, 5.928, 10.97], [1.818, 3.047, 5.417], [9.753, 9.62, 2.723], [10.056, 9.471, 11.279], [3.918, 7.359, 6.731], [7.535, 7.525, 11.129], [5.789, 9.684, 10.006], [7.721, 10.914, 6.329], [5.002, 3.974, 1.302], [9.518, 2.503, 1.677], [9.523, 0.98, 10.6], [8.174, 0.601, 3.585], [7.872, 4.942, 0.958], [9.239, 7.103, 7.215], [10.928, 6.345, 8.585], [2.799, 3.566, 10.65], [1.389, 5.875, 6.273], [0.95, 1.084, 9.961], [1.437, 0.365, 7.052]]}}, "structure_relaxed_by_dft": {"cubic_cell_side_angstrom": 11.48, "positions_angstrom": {"B": [[5.449, 0.097, 3.119], [10.557, 6.587, 4.911], [2.15, 9.644, 2.741], [1.492, 8.006, 1.125]], "O": [[2.126, 2.192, 10.098], [1.52, 8.464, 2.406], [7.68, 7.436, 7.105], [2.157, 6.64, 10.013], [2.907, 11.287, 7.416], [7.791, 5.823, 2.301], [10.721, 9.717, 4.002], [4.21, 8.088, 1.67], [6.556, 3.974, 0.834], [4.677, 5.525, 1.659], [11.182, 5.842, 10.086], [1.639, 4.29, 6.387], [0.662, 0.6, 8.448], [3.474, 4.49, 9.473], [8.901, 8.255, 2.705], [8.555, 1.272, 9.304], [0.898, 6.799, 0.846], [3.25, 2.868, 4.717], [5.321, 7.478, 5.967], [0.543, 10.865, 6.08], [11.121, 2.42, 1.861], [6.656, 8.292, 9.954], [4.597, 6.596, 10.809], [10.992, 1.639, 10.454], [9.167, 3.998, 1.151], [0.673, 3.12, 4.237], [10.571, 9.671, 1.314], [8.937, 1.532, 0.507], [2.057, 8.768, 0.13], [7.368, 7.184, 4.486], [3.29, 8.826, 6.819], [3.018, 10.307, 1.913], [6.583, 0.742, 3.49], [9.538, 10.852, 10.66], [10.109, 7.792, 8.438], [1.364, 11.23, 10.814], [7.944, 5.925, 11.105], [0.822, 6.364, 7.704], [8.888, 8.355, 11.276], [7.017, 9.576, 5.699], [0.365, 6.198, 5.067], [1.872, 10.164, 3.967], [4.933, 9.899, 11.369], [2.84, 6.491, 5.909], [4.149, 6.722, 8.21], [6.815, 10.898, 9.771], [5.528, 10.409, 2.395], [0.177, 0.624, 3.683], [6.48, 7.54, 0.883], [9.75, 5.594, 7.673], [4.261, 0.667, 3.483], [8.646, 10.534, 7.662], [9.815, 6.117, 3.872], [8.82, 2.017, 3.068], [2.134, 9.414, 9.074], [1.565, 1.748, 6.314], [9.944, 7.464, 5.788], [2.212, 1.967, 2.484], [8.501, 0.251, 5.153], [4.734, 9.756, 8.763], [1.614, 4.442, 11.345], [6.793, 0.442, 7.248], [11.341, 9.041, 10.387], [4.019, 3.312, 0.189], [4.739, 3.064, 2.604], [8.732, 10.878, 2.69]], "Si": [[4.977, 6.911, 0.885], [6.841, 7.949, 5.797], [3.293, 9.852, 8.044], [0.672, 2.027, 3.034], [0.44, 10.709, 4.471], [3.627, 6.113, 9.596], [7.704, 0.081, 8.594], [4.432, 9.689, 1.425], [3.622, 2.139, 3.316], [8.454, 6.845, 3.344], [1.363, 9.639, 10.455], [1.067, 5.922, 10.971], [1.793, 3.037, 5.416], [9.742, 9.621, 2.711], [10.054, 9.459, 11.261], [3.919, 7.352, 6.728], [7.525, 7.52, 11.113], [5.777, 9.678, 9.991], [7.736, 10.906, 6.321], [5.001, 3.966, 1.305], [9.512, 2.503, 1.669], [9.515, 0.982, 10.591], [8.181, 0.615, 3.592], [7.871, 4.936, 0.95], [9.245, 7.121, 7.209], [10.93, 6.35, 8.579], [2.798, 3.56, 10.641], [1.393, 5.874, 6.266], [0.948, 1.078, 9.965], [1.418, 0.356, 7.05]]}}, "run_times": ["melt and quench on the learned potential PET-MAD-S 1.6 (with VASP's single points, to correct its pressure), 6 runs (98 to 103 atoms): 2,833 to 8,096 s each on 4 vCPUs (AMD EPYC, Intel Xeon).", "r²SCAN+rVV10 relaxation in VASP, 6 runs (98 to 103 atoms): 263 to 503 s each on 16 vCPUs (AMD EPYC, Intel Xeon).", "r²SCAN response to a field in VASP, 4 runs (98 to 100 atoms): 1,167 to 2,490 s each on 16 vCPUs (AMD EPYC).", "r²SCAN response to a field in VASP (again, by damped steps, as the Born charges had missed their sum rule), 3 runs (100 atoms): 1,241 to 2,400 s each on 16 vCPUs (AMD EPYC, Intel Xeon).", "r²SCAN+rVV10 force constants in VASP, 4 runs (98 to 100 atoms): 507 to 675 s each on 16 vCPUs (AMD EPYC).", "r²SCAN+rVV10 elastic constants in VASP, 6 runs (98 to 103 atoms): 654 to 1,532 s each on 16 vCPUs (AMD EPYC).", "HSE06 levels in VASP, 4 runs (98 to 100 atoms): 120 to 163 s each on 16 vCPUs (AMD EPYC, Intel Xeon).", "r²SCAN optical spectrum in VASP, 4 runs (98 to 100 atoms): 346 to 605 s each on 16 vCPUs (AMD EPYC, Intel Xeon)."]}